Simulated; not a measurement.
{"series": "a molecule that takes the H off one passivated site (at H106, a dangling bond on Ge, backed by two Si and one Ge) in a stack of SiO₂ on relaxed Si₀.₅Ge₀.₅(001), by the molecule", "what_changes": "the molecule", "about": "These values are gathered from the members' own records, and the series may have further members that aren't given here. A pair of members is compared in the methods that have both. The methods disagree on it if two put it in opposite orders, each by more than any stated margin, and it's otherwise too close to tell if one is within that margin. Signs are counted likewise. A percentage is null where the mean size is within the margin. Agreement between methods doesn't show that they're right.", "quantities": [{"quantity": "the barrier from the start, in eV", "methods_and_checks": [{"for": ["HF"], "about": "Plane-wave PAW DFT, with waves that fade out about a cutoff of 510 eV and end at 561, the one k-point (¼, ¼, ¼) and 0.01 eV of Gaussian smearing. A learned potential proposed each route, and r²SCAN and HSE06 each relaxed its ends and its elastic band, unless a member's note says otherwise. The other hybrids are single points on HSE06's path, and the other functionals on r²SCAN's. Each member has its own lowest route, so the partner atoms can differ, as well as what the series changes. A route has a start and an end. Each is this route's own local minimum, with the reactants or the products side by side, and their lowest form can lie well under it. A site alone was relaxed once from the clean stack's structure, with no search for lower forms. Against 10 measured activation energies of H₂'s reaction with dangling bonds and of the H's loss, with zero-point terms, HSE06 was 0.35 eV off on average (16% of their size). That missed our marks, but beat predicting no change between like cases. The others' mean misses were: HISS 0.36 eV (17%), r²SCAN 0.39 eV (18%). At the Si and Ge of a channel, its barriers counted from H₂ in the gas were on average 0.33 eV too low (21%), and its energies to free an H atom 0.48 eV too high (18%). Some of the measured barriers count from H₂ dissolved in the oxide, which could move that first error by 0.1 eV (6%) either way. Those are all in Si, SiGe, SiC or SiO₂, and no other material's, passivant's or step's energy was checked."}, {"for": ["H₂", "H₂O"], "about": "Plane-wave PAW DFT, with waves that fade out about a cutoff of 510 eV and end at 561, the one k-point (¼, ¼, ¼) and 0.01 eV of Gaussian smearing. A learned potential proposed each route, and r²SCAN and HSE06 each relaxed its ends and its elastic band, unless a member's note says otherwise. The other hybrids are single points on HSE06's path, and the other functionals on r²SCAN's. Each member has its own lowest route, so the partner atoms can differ, as well as what the series changes. A route has a start and an end. Each is this route's own local minimum, with the reactants or the products side by side, and their lowest form can lie well under it. Against 10 measured activation energies of H₂'s reaction with dangling bonds and of the H's loss, with zero-point terms, HSE06 was 0.35 eV off on average (16% of their size). That missed our marks, but beat predicting no change between like cases. The others' mean misses were: HISS 0.36 eV (17%), r²SCAN 0.39 eV (18%). At the Si and Ge of a channel, its barriers counted from H₂ in the gas were on average 0.33 eV too low (21%), and its energies to free an H atom 0.48 eV too high (18%). Some of the measured barriers count from H₂ dissolved in the oxide, which could move that first error by 0.1 eV (6%) either way. Those are all in Si, SiGe, SiC or SiO₂, and no other material's, passivant's or step's energy was checked."}], "members": [{"member": "HF", "HSE06": 1.9, "HISS": 2.07, "r²SCAN": 1.8, "r²SCAN+rVV10": 1.79, "RPBE": 1.74}, {"member": "H₂", "note": "The two functionals' paths differ, so only the values on HSE06's, whose climbed top is the lower, are given here. HSE06's band came to another top than r²SCAN's, with an atom over 0.7 Å away. So their barriers differ by the route as well as by the functional, and the top's vibrations aren't those of HSE06's.", "HSE06": 2.8, "HISS": 3.04}, {"member": "H₂O", "HSE06": 2.19, "HISS": 2.4, "r²SCAN": 2.2, "r²SCAN+rVV10": 2.18, "RPBE": 2.14}], "agreement": {"margin": 0.05, "all methods": {"on_each_member's_sign": {"agree": 3, "disagree": 0}, "on_each_pair's_order": {"agree": 3, "disagree": 0}}, "HISS against HSE06": {"on_each_member's_sign": {"agree": 3, "disagree": 0}, "on_each_pair's_order": {"agree": 3, "disagree": 0}, "mean_difference": 0.207, "mean_absolute_difference_as_percent_of_the_mean_size": 9.0, "mean_absolute_difference_in_changes_between_members_as_percent_of_their_mean_size": 7.8}, "r²SCAN against HSE06": {"on_each_member's_sign": {"agree": 2, "disagree": 0}, "on_each_pair's_order": {"agree": 1, "disagree": 0}, "mean_difference": -0.045, "mean_absolute_difference_as_percent_of_the_mean_size": 2.7, "mean_absolute_difference_in_changes_between_members_as_percent_of_their_mean_size": 37.9}, "r²SCAN+rVV10 against HSE06": {"on_each_member's_sign": {"agree": 2, "disagree": 0}, "on_each_pair's_order": {"agree": 1, "disagree": 0}, "mean_difference": -0.06, "mean_absolute_difference_as_percent_of_the_mean_size": 2.9, "mean_absolute_difference_in_changes_between_members_as_percent_of_their_mean_size": 34.5}, "RPBE against HSE06": {"on_each_member's_sign": {"agree": 2, "disagree": 0}, "on_each_pair's_order": {"agree": 1, "disagree": 0}, "mean_difference": -0.105, "mean_absolute_difference_as_percent_of_the_mean_size": 5.1, "mean_absolute_difference_in_changes_between_members_as_percent_of_their_mean_size": 37.9}}}, {"quantity": "the reverse barrier, in eV", "methods_and_checks": [{"for": ["HF"], "about": "Plane-wave PAW DFT, with waves that fade out about a cutoff of 510 eV and end at 561, the one k-point (¼, ¼, ¼) and 0.01 eV of Gaussian smearing. A learned potential proposed each route, and r²SCAN and HSE06 each relaxed its ends and its elastic band, unless a member's note says otherwise. The other hybrids are single points on HSE06's path, and the other functionals on r²SCAN's. Each member has its own lowest route, so the partner atoms can differ, as well as what the series changes. A route has a start and an end. Each is this route's own local minimum, with the reactants or the products side by side, and their lowest form can lie well under it. A site alone was relaxed once from the clean stack's structure, with no search for lower forms. Against 10 measured activation energies of H₂'s reaction with dangling bonds and of the H's loss, with zero-point terms, HSE06 was 0.35 eV off on average (16% of their size). That missed our marks, but beat predicting no change between like cases. The others' mean misses were: HISS 0.36 eV (17%), r²SCAN 0.39 eV (18%). At the Si and Ge of a channel, its barriers counted from H₂ in the gas were on average 0.33 eV too low (21%), and its energies to free an H atom 0.48 eV too high (18%). Some of the measured barriers count from H₂ dissolved in the oxide, which could move that first error by 0.1 eV (6%) either way. Those are all in Si, SiGe, SiC or SiO₂, and no other material's, passivant's or step's energy was checked."}, {"for": ["H₂", "H₂O"], "about": "Plane-wave PAW DFT, with waves that fade out about a cutoff of 510 eV and end at 561, the one k-point (¼, ¼, ¼) and 0.01 eV of Gaussian smearing. A learned potential proposed each route, and r²SCAN and HSE06 each relaxed its ends and its elastic band, unless a member's note says otherwise. The other hybrids are single points on HSE06's path, and the other functionals on r²SCAN's. Each member has its own lowest route, so the partner atoms can differ, as well as what the series changes. A route has a start and an end. Each is this route's own local minimum, with the reactants or the products side by side, and their lowest form can lie well under it. Against 10 measured activation energies of H₂'s reaction with dangling bonds and of the H's loss, with zero-point terms, HSE06 was 0.35 eV off on average (16% of their size). That missed our marks, but beat predicting no change between like cases. The others' mean misses were: HISS 0.36 eV (17%), r²SCAN 0.39 eV (18%). At the Si and Ge of a channel, its barriers counted from H₂ in the gas were on average 0.33 eV too low (21%), and its energies to free an H atom 0.48 eV too high (18%). Some of the measured barriers count from H₂ dissolved in the oxide, which could move that first error by 0.1 eV (6%) either way. Those are all in Si, SiGe, SiC or SiO₂, and no other material's, passivant's or step's energy was checked."}], "members": [{"member": "HF", "HSE06": 0.98, "HISS": 1.08, "r²SCAN": 0.92, "r²SCAN+rVV10": 0.91, "RPBE": 0.89}, {"member": "H₂", "note": "The two functionals' paths differ, so only the values on HSE06's, whose climbed top is the lower, are given here. HSE06's band came to another top than r²SCAN's, with an atom over 0.7 Å away. So their barriers differ by the route as well as by the functional, and the top's vibrations aren't those of HSE06's.", "HSE06": 2.8, "HISS": 3.04}, {"member": "H₂O", "HSE06": 0.88, "HISS": 1.02, "r²SCAN": 0.89, "r²SCAN+rVV10": 0.87, "RPBE": 0.84}], "agreement": {"margin": 0.05, "all methods": {"on_each_member's_sign": {"agree": 3, "disagree": 0}, "on_each_pair's_order": {"agree": 2, "disagree": 0, "too_close_to_tell": 1}}, "HISS against HSE06": {"on_each_member's_sign": {"agree": 3, "disagree": 0}, "on_each_pair's_order": {"agree": 3, "disagree": 0}, "mean_difference": 0.16, "mean_absolute_difference_as_percent_of_the_mean_size": 10.3, "mean_absolute_difference_in_changes_between_members_as_percent_of_their_mean_size": 7.3}, "r²SCAN against HSE06": {"on_each_member's_sign": {"agree": 2, "disagree": 0}, "on_each_pair's_order": {"agree": 0, "disagree": 0, "too_close_to_tell": 1}, "mean_difference": -0.025, "mean_absolute_difference_as_percent_of_the_mean_size": 3.8, "mean_absolute_difference_in_changes_between_members_as_percent_of_their_mean_size": 70.0}, "r²SCAN+rVV10 against HSE06": {"on_each_member's_sign": {"agree": 2, "disagree": 0}, "on_each_pair's_order": {"agree": 0, "disagree": 0, "too_close_to_tell": 1}, "mean_difference": -0.04, "mean_absolute_difference_as_percent_of_the_mean_size": 4.3, "mean_absolute_difference_in_changes_between_members_as_percent_of_their_mean_size": 60.0}, "RPBE against HSE06": {"on_each_member's_sign": {"agree": 2, "disagree": 0}, "on_each_pair's_order": {"agree": 0, "disagree": 0, "too_close_to_tell": 1}, "mean_difference": -0.065, "mean_absolute_difference_as_percent_of_the_mean_size": 7.0, "mean_absolute_difference_in_changes_between_members_as_percent_of_their_mean_size": 50.0}}}, {"quantity": "the reaction energy, in eV", "methods_and_checks": [{"for": ["HF"], "about": "Plane-wave PAW DFT, with waves that fade out about a cutoff of 510 eV and end at 561, the one k-point (¼, ¼, ¼) and 0.01 eV of Gaussian smearing. A learned potential proposed each route, and r²SCAN and HSE06 each relaxed its ends and its elastic band, unless a member's note says otherwise. The other hybrids are single points on HSE06's path, and the other functionals on r²SCAN's. Each member has its own lowest route, so the partner atoms can differ, as well as what the series changes. A route has a start and an end. Each is this route's own local minimum, with the reactants or the products side by side, and their lowest form can lie well under it. A site alone was relaxed once from the clean stack's structure, with no search for lower forms. Against 10 measured activation energies of H₂'s reaction with dangling bonds and of the H's loss, with zero-point terms, HSE06 was 0.35 eV off on average (16% of their size). That missed our marks, but beat predicting no change between like cases. The others' mean misses were: HISS 0.36 eV (17%), r²SCAN 0.39 eV (18%). At the Si and Ge of a channel, its barriers counted from H₂ in the gas were on average 0.33 eV too low (21%), and its energies to free an H atom 0.48 eV too high (18%). Some of the measured barriers count from H₂ dissolved in the oxide, which could move that first error by 0.1 eV (6%) either way. Those are all in Si, SiGe, SiC or SiO₂, and no other material's, passivant's or step's energy was checked."}, {"for": ["H₂", "H₂O"], "about": "Plane-wave PAW DFT, with waves that fade out about a cutoff of 510 eV and end at 561, the one k-point (¼, ¼, ¼) and 0.01 eV of Gaussian smearing. A learned potential proposed each route, and r²SCAN and HSE06 each relaxed its ends and its elastic band, unless a member's note says otherwise. The other hybrids are single points on HSE06's path, and the other functionals on r²SCAN's. Each member has its own lowest route, so the partner atoms can differ, as well as what the series changes. A route has a start and an end. Each is this route's own local minimum, with the reactants or the products side by side, and their lowest form can lie well under it. Against 10 measured activation energies of H₂'s reaction with dangling bonds and of the H's loss, with zero-point terms, HSE06 was 0.35 eV off on average (16% of their size). That missed our marks, but beat predicting no change between like cases. The others' mean misses were: HISS 0.36 eV (17%), r²SCAN 0.39 eV (18%). At the Si and Ge of a channel, its barriers counted from H₂ in the gas were on average 0.33 eV too low (21%), and its energies to free an H atom 0.48 eV too high (18%). Some of the measured barriers count from H₂ dissolved in the oxide, which could move that first error by 0.1 eV (6%) either way. Those are all in Si, SiGe, SiC or SiO₂, and no other material's, passivant's or step's energy was checked."}], "members": [{"member": "HF", "HSE06": 0.92, "HISS": 0.98, "r²SCAN": 0.88, "r²SCAN+rVV10": 0.88, "RPBE": 0.85}, {"member": "H₂", "note": "HSE06's band came to another top than r²SCAN's, with an atom over 0.7 Å away. So their barriers differ by the route as well as by the functional, and the top's vibrations aren't those of HSE06's.", "HSE06": 0.0, "HISS": 0.0, "r²SCAN": 0.0, "r²SCAN+rVV10": 0.0, "RPBE": 0.0}, {"member": "H₂O", "HSE06": 1.31, "HISS": 1.38, "r²SCAN": 1.31, "r²SCAN+rVV10": 1.31, "RPBE": 1.3}], "agreement": {"margin": 0.05, "all methods": {"on_each_member's_sign": {"agree": 2, "disagree": 0, "too_close_to_tell": 1}, "on_each_pair's_order": {"agree": 3, "disagree": 0}}, "HISS against HSE06": {"on_each_member's_sign": {"agree": 2, "disagree": 0, "too_close_to_tell": 1}, "on_each_pair's_order": {"agree": 3, "disagree": 0}, "mean_difference": 0.0433, "mean_absolute_difference_as_percent_of_the_mean_size": 5.8, "mean_absolute_difference_in_changes_between_members_as_percent_of_their_mean_size": 5.3}, "r²SCAN against HSE06": {"on_each_member's_sign": {"agree": 2, "disagree": 0, "too_close_to_tell": 1}, "on_each_pair's_order": {"agree": 3, "disagree": 0}, "mean_difference": -0.0133, "mean_absolute_difference_as_percent_of_the_mean_size": 1.8, "mean_absolute_difference_in_changes_between_members_as_percent_of_their_mean_size": 3.1}, "r²SCAN+rVV10 against HSE06": {"on_each_member's_sign": {"agree": 2, "disagree": 0, "too_close_to_tell": 1}, "on_each_pair's_order": {"agree": 3, "disagree": 0}, "mean_difference": -0.0133, "mean_absolute_difference_as_percent_of_the_mean_size": 1.8, "mean_absolute_difference_in_changes_between_members_as_percent_of_their_mean_size": 3.1}, "RPBE against HSE06": {"on_each_member's_sign": {"agree": 2, "disagree": 0, "too_close_to_tell": 1}, "on_each_pair's_order": {"agree": 3, "disagree": 0}, "mean_difference": -0.0267, "mean_absolute_difference_as_percent_of_the_mean_size": 3.6, "mean_absolute_difference_in_changes_between_members_as_percent_of_their_mean_size": 5.3}}}, {"quantity": "the top's height over the separated reactants, with the site neutral, any molecule in the gas and any carrier at the band edge of Si₀.₅Ge₀.₅, in eV", "methods_and_checks": [{"for": ["HF"], "about": "Plane-wave PAW DFT, with waves that fade out about a cutoff of 510 eV and end at 561, the one k-point (¼, ¼, ¼) and 0.01 eV of Gaussian smearing. A learned potential proposed each route, and r²SCAN and HSE06 each relaxed its ends and its elastic band, unless a member's note says otherwise. The other hybrids are single points on HSE06's path, and the other functionals on r²SCAN's. Each member has its own lowest route, so the partner atoms can differ, as well as what the series changes. A route has a start and an end. Each is this route's own local minimum, with the reactants or the products side by side, and their lowest form can lie well under it. A site alone was relaxed once from the clean stack's structure, with no search for lower forms. Against 10 measured activation energies of H₂'s reaction with dangling bonds and of the H's loss, with zero-point terms, HSE06 was 0.35 eV off on average (16% of their size). That missed our marks, but beat predicting no change between like cases. The others' mean misses were: HISS 0.36 eV (17%), r²SCAN 0.39 eV (18%). At the Si and Ge of a channel, its barriers counted from H₂ in the gas were on average 0.33 eV too low (21%), and its energies to free an H atom 0.48 eV too high (18%). Some of the measured barriers count from H₂ dissolved in the oxide, which could move that first error by 0.1 eV (6%) either way. Those are all in Si, SiGe, SiC or SiO₂, and no other material's, passivant's or step's energy was checked."}, {"for": ["H₂", "H₂O"], "about": "Plane-wave PAW DFT, with waves that fade out about a cutoff of 510 eV and end at 561, the one k-point (¼, ¼, ¼) and 0.01 eV of Gaussian smearing. A learned potential proposed each route, and r²SCAN and HSE06 each relaxed its ends and its elastic band, unless a member's note says otherwise. The other hybrids are single points on HSE06's path, and the other functionals on r²SCAN's. Each member has its own lowest route, so the partner atoms can differ, as well as what the series changes. A route has a start and an end. Each is this route's own local minimum, with the reactants or the products side by side, and their lowest form can lie well under it. Against 10 measured activation energies of H₂'s reaction with dangling bonds and of the H's loss, with zero-point terms, HSE06 was 0.35 eV off on average (16% of their size). That missed our marks, but beat predicting no change between like cases. The others' mean misses were: HISS 0.36 eV (17%), r²SCAN 0.39 eV (18%). At the Si and Ge of a channel, its barriers counted from H₂ in the gas were on average 0.33 eV too low (21%), and its energies to free an H atom 0.48 eV too high (18%). Some of the measured barriers count from H₂ dissolved in the oxide, which could move that first error by 0.1 eV (6%) either way. Those are all in Si, SiGe, SiC or SiO₂, and no other material's, passivant's or step's energy was checked."}], "members": [{"member": "HF", "HSE06": 1.82, "HISS": 1.94, "r²SCAN": 1.55, "r²SCAN+rVV10": 1.39, "RPBE": 1.91}, {"member": "H₂", "note": "The two functionals' paths differ, so only the values on HSE06's, whose climbed top is the lower, are given here. HSE06's band came to another top than r²SCAN's, with an atom over 0.7 Å away. So their barriers differ by the route as well as by the functional, and the top's vibrations aren't those of HSE06's.", "HSE06": 2.85, "HISS": 3.07}, {"member": "H₂O", "HSE06": 2.08, "HISS": 2.23, "r²SCAN": 1.87, "r²SCAN+rVV10": 1.66, "RPBE": 2.34}], "agreement": {"margin": 0.05, "all methods": {"on_each_member's_sign": {"agree": 3, "disagree": 0}, "on_each_pair's_order": {"agree": 3, "disagree": 0}}, "HISS against HSE06": {"on_each_member's_sign": {"agree": 3, "disagree": 0}, "on_each_pair's_order": {"agree": 3, "disagree": 0}, "mean_difference": 0.163, "mean_absolute_difference_as_percent_of_the_mean_size": 7.3, "mean_absolute_difference_in_changes_between_members_as_percent_of_their_mean_size": 9.7}, "r²SCAN against HSE06": {"on_each_member's_sign": {"agree": 2, "disagree": 0}, "on_each_pair's_order": {"agree": 1, "disagree": 0}, "mean_difference": -0.24, "mean_absolute_difference_as_percent_of_the_mean_size": 12.3, "mean_absolute_difference_in_changes_between_members_as_percent_of_their_mean_size": 23.1}, "r²SCAN+rVV10 against HSE06": {"on_each_member's_sign": {"agree": 2, "disagree": 0}, "on_each_pair's_order": {"agree": 1, "disagree": 0}, "mean_difference": -0.425, "mean_absolute_difference_as_percent_of_the_mean_size": 21.8, "mean_absolute_difference_in_changes_between_members_as_percent_of_their_mean_size": 3.8}, "RPBE against HSE06": {"on_each_member's_sign": {"agree": 2, "disagree": 0}, "on_each_pair's_order": {"agree": 1, "disagree": 0}, "mean_difference": 0.175, "mean_absolute_difference_as_percent_of_the_mean_size": 9.0, "mean_absolute_difference_in_changes_between_members_as_percent_of_their_mean_size": 65.4}}}]}